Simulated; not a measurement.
{"formula": "YIr2AlB", "space_group": "Cmcm", "property": "Bader charges", "method": {"name": "r²SCAN, with Bader's analysis of the density", "program": "our DFT code", "known_error": "In our tests on over 100 crystals, our DFT code's and VASP's mean charges of an element differed by 0.01 e in the median, and by about 0.3 e at most, in perchlorates, where our DFT code's match a calculation with all the electrons."}, "notes": ["A Bader charge is not an oxidation state: in a salt it's usually smaller, and in an alloy it also counts how the atoms share the space.", "Our own script averages the atoms' charges, and gives any maximum of the density on a bond between two like atoms of a non-metal or metalloid to those atoms.", "Electrons between the atoms, as in an electride, count as an atom's unless the density has a maximum there.", "The values leave out spin–orbit coupling."], "values": {"mean_charges_e": {"Y": 1.85, "Ir": -2.01, "Al": 2.02, "B": 0.14}, "mean_basin_volumes_Å3": {"Y": 14.7, "Ir": 25.5, "Al": 5.7, "B": 9.7}}, "structure": {"cell": {"a": 3.978, "b": 11.231, "c": 7.258}, "sites": [["Y", "4c", 0, 0.4466, 0.25], ["Ir", "8f", 0, 0.1657, 0.059], ["Al", "4c", 0, 0.7283, 0.25], ["B", "4a", 0, 0, 0]], "relaxed_in": "r²SCAN", "starting_structure": "a calculated one from the Alexandria database"}, "ground_state": {"method": "r²SCAN", "program": "our DFT code", "energy_above_hull_meV_per_atom": 56, "magnetic_order": "none"}, "run_times": {"this_property": ["Our DFT code, r²SCAN single point with Bader charges (10 atoms, 540 k-points): 27 s on 4 vCPUs (Intel Xeon)."]}}